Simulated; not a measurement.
{"formula": "Y5BiSb4", "space_group": "Immm", "property": "Mössbauer parameters", "of": {"nucleus": "121Sb"}, "method": {"name": "r²SCAN+rVV10", "program": "dft", "known_error": "In our tests its isomer shifts missed 16 measured ones by 0.5 mm/s on average, and its quadrupole couplings missed 83 measured ones of various elements, three of them Sb's, by 10% in the median."}, "notes": ["The parameters are for atoms at rest. Velocities are for the γ ray of 37.13 keV. The coupling is eQVzz, for the ground level's tabulated quadrupole moment Q of −543 mb (Stone, IAEA, INDC(NDS)-0833, 2021). A site's number counts its element's sites in the structure's order.", "The isomer shift is against InSb, from the density at the nucleus by a straight line that is fitted to the measured shifts of 16 sites. In our tests that line put InSb itself at +0.47 mm/s, and not at zero. How well it ranks similar crystals hasn't been tested.", "Spin–orbit coupling is left out, which can move the gradients at and beside Bi and Sb. In our tests it moved some heavy elements' by next to nothing, and Bi's in Bi₂Se₃ by over half."], "caution": "Some of these results are doubtful; see the notes after them.", "values": {"sites": {"Sb1": {"isomer_shift_mm_per_s": 1.48, "quadrupole_coupling_mm_per_s": null}, "Sb2": {"isomer_shift_mm_per_s": 1.49, "quadrupole_coupling_mm_per_s": -0.15}}, "mean_isomer_shift_mm_per_s": 1.48}, "structure": {"cell": {"a": 4.387, "b": 6.202, "c": 21.942}, "sites": [["Y", "2a", 0, 0, 0], ["Y", "4i", 0, 0, 0.1996], ["Y", "4i", 0, 0, 0.3978], ["Bi", "2d", 0.5, 0, 0.5], ["Sb", "4j", 0.5, 0, 0.1], ["Sb", "4j", 0.5, 0, 0.2991]], "relaxed_in": "r²SCAN+rVV10", "starting_structure": "a calculated one from the Alexandria database"}, "ground_state": {"method": "r²SCAN+rVV10", "program": "dft", "energy_above_hull_meV_per_atom": 1, "magnetic_order": "none"}, "notes_on_the_results": {"notes": ["At Sb1 the calculation gives a quadrupole coupling eQVzz of −0.01 mm/s, from Vzz = +0.025 along a and η = 0.42 (a coarser mesh of k-points changes it by 0.10 mm/s), with Vzz in 10²¹ V/m². The mesh changes the quadrupole coupling by more than its size, so it isn't given as a value.", "At Sb2, a coarser mesh of k-points changes the quadrupole coupling by 0.10 mm/s.", "So its gradient, in 10²¹ V/m², isn't given as a value: Vzz = +0.35 along b (towards a neighbouring Y) and η = 0.52.", "By Löwdin's projections, Sb1's valence shell holds 1.54 s and 4.02 p electrons, of which the p orbital along the axis of Vzz holds 1.34 electrons, and the two across it 1.34 each on average; Sb2's valence shell holds 1.53 s and 4.02 p electrons, of which the p orbital along the axis of Vzz holds 1.34 electrons, and the two across it 1.34 each on average. These counts move charge from anions to cations, so they compare only between sites with like neighbours, and to about 0.03 electron. In our tests an imbalance of under 0.2 electron followed the gradient poorly. In a few test crystals an s electron was worth about −19 mm/s of shift, and a p electron +1."]}, "run_times": {"this_property": ["r²SCAN+rVV10 single point with electric field gradients, 2 runs (10 atoms): 12 s (640 k-points) and 26 s (1,620 k-points) on 16 vCPUs (AMD EPYC).", "r²SCAN+rVV10 single point (10 atoms, 336 k-points): 15 s on 16 vCPUs (AMD EPYC).", "Together these used 14 vCPU-minutes."]}}